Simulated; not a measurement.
{"formula": "Mg3Al2N4", "space_group": "C2/c", "property": "lattice thermal conductivity", "of": {"temperature_K": 600}, "method": {"name": "the phonons' Boltzmann equation with three-phonon, four-phonon and isotope scattering, and wave-like tunnelling between branches, on forces from r²SCAN", "program": "The DFT code, phono3py 4.13 and FourPhonon 1.3, with our own scripts for the force constants", "known_error": "In our test of r²SCAN near 300 K on 7 crystals with such strongly damped phonons, it was typically a factor of 1.4 from the measured value, and mostly too low."}, "notes": ["The crystal is taken as perfectly ordered, and any mixing of its elements on one kind of site, as in a solid solution, would usually lower the conductivity, and greatly if their masses differ widely.", "The conductivity is a mean over directions, for the perfect lattice as it is at 0 K, whether or not that survives to this temperature.", "The force constants were fitted to the forces in 78 randomly displaced supercells, with Born charges found by perturbation theory with r²SCAN.", "The strongest bonds set the cubic forces' share, which says little of a loosely held atom.", "The carriers' medians are weighted by the heat that each mode carries, and that of the free path needn't be the product of the other two. These medians follow whichever modes still carry the heat, so more scattering can raise them.", "Branches are counted from the lowest at each wavevector.", "The phonons' mesh has 350 wavevectors, and a listed mode's share of the heat is that of all its equivalent wavevectors together. The modes nearest Γ also stand for the longer waves that the mesh misses, so their shares, and those of the lowest frequencies, depend on the mesh. The four-phonon rates are sampled at random, so the lifetime and share of a mode that is scattered mostly that way can be far off.", "Tunnelling between branches is in the conductivity, and is left out of the shares of the heat and of the medians.", "The grains' walls are taken to scatter every phonon. The values by axis within one grain have the bulk crystal's tunnelling.", "An element's sites are numbered in the order in which the structure lists them.", "Wavevectors q are in the reciprocal axes of the conventional cell.", "The remaining notes are on the crystal's structure and ground state.", "The gap in r²SCAN is typically 20 to 30% too narrow, by our tests."], "caution": "Some of these results are doubtful; see the notes after them.", "values": {"conductivity_W_per_m_K": 4.9, "conductivity_by_axis_W_per_m_K": {"a": 4.4, "b": 4.9, "c": 5.4}, "principal_conductivities_W_per_m_K": [4.1, 4.9, 5.7], "isotopically_pure_conductivity_W_per_m_K": 4.9, "conductivity_in_100_nm_grains_W_per_m_K": 4.2, "conductivity_by_axis_within_one_100_nm_grain_W_per_m_K": {"a": 3.8, "b": 4.2, "c": 4.4}, "frequency_below_which_heat_is_carried_in_100_nm_grains_cm-1": {"50%": 121, "90%": 397}, "percent_of_heat_by_the_lowest_three_branches_in_100_nm_grains": 63, "lattice_thermal_diffusivity_mm2_per_s": 1.4, "isochoric_heat_capacity_MJ_per_m3_K": 3.46, "heat_carriers": {"median_free_path_nm": 15, "median_speed_km_per_s": 5.8, "median_lifetime_ps": 2.4, "percent_of_heat_capacity_that_carries_half_the_heat": 0.46}, "frequency_below_which_heat_is_carried_cm-1": {"50%": 102, "90%": 354}, "percent_of_heat_by_frequency_cm-1": {"0 to 50": 8, "50 to 100": 40, "100 to 150": 21, "150 to 200": 6, "200 to 250": 5, "250 to 300": 6, "300 to 350": 4, "350 to 400": 3, "400 to 450": 2, "450 to 500": 1, "over 500": 4}, "percent_of_heat_by_branch": {"1": 20, "2": 34, "3": 17, "4": 1, "5": 1, "6": 1, "7 to 54": 25}, "modes_that_carry_the_most_heat": [{"branch": 2, "at": "q = (0, 0, 1/7)", "equivalent_wavevectors": 2, "frequency_cm-1": 55, "speed_km_per_s": 6.6, "lifetime_ps": 18, "percent_of_heat": 5.3}, {"branch": 2, "at": "q = (0, 1/5, 0)", "equivalent_wavevectors": 2, "frequency_cm-1": 69, "speed_km_per_s": 7.3, "lifetime_ps": 10, "percent_of_heat": 3.9}, {"branch": 2, "at": "q = (1/5, 1/5, 0)", "equivalent_wavevectors": 4, "frequency_cm-1": 68, "speed_km_per_s": 6.4, "lifetime_ps": 7.8, "percent_of_heat": 3.6}, {"branch": 3, "at": "q = (1/5, 1/5, 0)", "equivalent_wavevectors": 4, "frequency_cm-1": 115, "speed_km_per_s": 9.8, "lifetime_ps": 2.6, "percent_of_heat": 2.8}, {"branch": 1, "at": "q = (0, 0, 1/7)", "equivalent_wavevectors": 2, "frequency_cm-1": 54, "speed_km_per_s": 6.1, "lifetime_ps": 11, "percent_of_heat": 2.8}, {"branch": 2, "at": "q = (1/5, 0, 0)", "equivalent_wavevectors": 2, "frequency_cm-1": 45, "speed_km_per_s": 6.9, "lifetime_ps": 12, "percent_of_heat": 2.8}, {"branch": 3, "at": "q = (0, 1/5, 1/7)", "equivalent_wavevectors": 4, "frequency_cm-1": 128, "speed_km_per_s": 10.0, "lifetime_ps": 2.4, "percent_of_heat": 2.7}, {"branch": 1, "at": "q = (1/5, 0, 0)", "equivalent_wavevectors": 2, "frequency_cm-1": 41, "speed_km_per_s": 6.2, "lifetime_ps": 14, "percent_of_heat": 2.4}], "heat_capacity_weighted_anharmonic_linewidth_percent_of_frequency": 4.5, "cubic_forces_at_classical_thermal_displacements_percent_of_harmonic": 18, "four_phonon_percent_of_heat_carrying_phonons_scattering": 17, "tunnelling_percent_of_conductivity": 27}, "structure": {"cell": {"a": 9.879, "b": 7.23, "c": 5.436, "beta": 90.19}, "sites": [["Mg", "4e", 0, 0.0986, 0.25], ["Mg", "8f", 0.1121, 0.3748, 0.0308], ["Al", "8f", 0.19, 0.1241, 0.6067], ["N", "8f", 0.1195, 0.3364, 0.4348], ["N", "8f", 0.1419, 0.0909, 0.9338]], "relaxed_in": "r²SCAN", "starting_structure": "a calculated one from the Alexandria database"}, "ground_state": {"method": "r²SCAN", "program": "dft", "energy_above_hull_meV_per_atom": 97, "magnetic_order": "none"}, "notes_on_the_results": {"notes": ["The direction of the lowest principal value lies 26° from a.", "The conductivity would be 17% higher without four-phonon scattering, and unchanged in the relaxation-time approximation.", "Our own correction for the longest sound waves, which phono3py's mesh samples poorly, gives 13% of the conductivity.", "Tunnelling isn't calculated again for the mean values without four-phonon scattering, with one isotope of each element and in grains, but is held at 1.3 W/(m K).", "By the fitted force constants, the lowest optical mode at Γ is 146 cm⁻¹, moving the atoms mostly along a, with 73% of its kinetic energy on Mg (65% on Mg2) and 20% on N (18% on N2); and the lowest mode of the waves that double the cell, at q = (1/2, 1/2, 0), is 109 cm⁻¹, with 39% of its kinetic energy on Mg (20% on Mg1 and 19% on Mg2), 31% on Al and 30% on N (20% on N2 and 10% on N1).", "At 600 K its phonons are strongly damped. Heat then also shifts their frequencies, which is left out, and can change the value by a third or more.", "A separate calculation of its harmonic spectrum, by frozen waves, found no imaginary mode at its own wavevectors."]}, "run_times": {"this_property": ["Drawing of randomly displaced supercells: 3 s on 4 vCPUs (AMD EPYC).", "r²SCAN single point, 54 runs: from 8 s (90 atoms, 4 k-points) to 35 s (90 atoms, 9 k-points) on 16 vCPUs, summing to 11 min.", "r²SCAN single point, 28 runs: from 12 s (54 atoms, 4 k-points) to 25 s (72 atoms, 4 k-points) on 4 vCPUs (AMD EPYC), summing to 8.9 min.", "r²SCAN DFPT permittivity and Born charges with their ground state (18 atoms, 50 k-points, further k-points of its own for the field's response): 16 s on 16 vCPUs (AMD EPYC).", "phono3py and FourPhonon, phonon Boltzmann transport with three-phonon scattering and randomly sampled four-phonon processes, after a fit of force constants to given forces (18 atoms, 350 three-phonon q-points): 4.0 min on 16 vCPUs (Intel Xeon).", "Together these used 4.6 vCPU-hours."]}}